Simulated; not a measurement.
{"formula": "Na(ClO2)F2", "space_group": "Cmcm", "property": "elastic stiffness", "method": {"name": "r²SCAN, from the stresses under strains of about 1% with the atoms relaxed, at 0 K", "program": "dft", "known_error": "In our tests of r²SCAN on semiconductors and insulators without moments, the bulk modulus was typically 6% from the measured one (167 crystals), and the shear modulus 4%, mostly too high (57)."}, "notes": ["The constants are the independent ones, in Voigt's notation, with x along a and y in the plane of a and b.", "The first three moduli are a polycrystal's, as Hill's means of Reuss's and Voigt's bounds, and they give the sound speeds and the Debye temperature. The hydrostatic bulk modulus is a single crystal's, in the limit of zero pressure. The minimum conductivity is Cahill's estimate of what vibrations alone would carry in the same solid fully disordered, at high temperature, and isn't the crystal's.", "An elastically stable crystal can still have unstable vibrations.", "The remaining notes are on the crystal's structure and ground state.", "The gap of a halide in r²SCAN is typically 25 to 35% too narrow, by our tests."], "caution": "Some of these results are doubtful; see the notes after them.", "structure": {"cell": {"a": 6.746, "b": 7.724, "c": 6.94}, "sites": [["Na", "4a", 0, 0, 0], ["Cl", "4c", 0, 0.4155, 0.25], ["O", "8f", 0, 0.314, 0.077], ["F", "8g", 0.2092, 0.9614, 0.25]], "relaxed_in": "r²SCAN", "starting_structure": "a calculated one from the Alexandria database"}, "values": {"bulk_modulus_GPa": 24.1, "shear_modulus_GPa": 9.5, "young_modulus_GPa": 25.3, "poisson_ratio": 0.33, "elastically_stable": true, "elastic_constants_GPa": {"C11": 91.4, "C12": 5.0, "C13": 26.8, "C22": 27.9, "C23": 10.9, "C33": 42.3, "C44": 8.7, "C55": 7.2, "C66": 3.4}, "density_g_per_cm3": 2.36, "hydrostatic_bulk_modulus_GPa": 20.8, "bulk_modulus_bounds_GPa": [20.8, 27.4], "shear_modulus_bounds_GPa": [7.3, 11.8], "universal_anisotropy_index": 3.4, "bulk_over_shear_modulus": 2.53, "young_moduli_along_x_y_z_GPa": [74.3, 25.0, 31.2], "linear_compressibilities_along_x_y_z_per_TPa": [5.69, 30.0, 12.3], "longitudinal_sound_speed_km_per_s": 3.95, "transverse_sound_speed_km_per_s": 2.01, "mean_sound_speed_km_per_s": 2.25, "debye_temperature_K": 271, "minimum_lattice_thermal_conductivity_W_per_m_K": 0.73}, "ground_state": {"method": "r²SCAN", "program": "dft", "energy_above_hull_meV_per_atom": 39, "magnetic_order": "none"}, "notes_on_the_results": {"notes": ["The crystal is so anisotropic that its polycrystal's shear modulus, and what follows from that, is only a rough guide."]}, "run_times": {"this_property": ["r²SCAN relaxation in a fixed cell for the elastic constants, 6 runs (12 atoms, 108 k-points): from 7 s to 31 s (both of those: 5 steps) on 16 vCPUs (Intel Xeon), summing to 88 s.", "r²SCAN relaxation in a fixed cell for the elastic constants (12 atoms, 108 k-points, 4 steps): 16 s on 4 vCPUs (Intel Xeon).", "Together these used 25 vCPU-minutes."]}}